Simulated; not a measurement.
{"fragment": "N", "formula": "N", "covered_by": "(Cp)*, 4 in the cell, or 2.3 a nm²", "abbreviations": {"Cp": "cyclopentadienyl, C5H5"}, "face": "Mo(110)", "about": "Part of a network of reactions for the thermal atomic layer deposition of Mo on itself. The slab was cut from the crystal at rev-vdW-DF2's lattice (a = 3.149 Å), and is 6.7 Å thick, with its lowest 50% of atoms held. In rev-vdW-DF2's tests of this slab with Cl, CO and an adatom, a finer k-mesh than the energies' moved an energy of adsorption by up to 0.03 eV (1.5%), a wider cell (where the site was the same) by 0.02 eV (0.8%), and more held layers by 0.02 eV (0.9%), where the percentages are of those energies' mean size. ", "method": "Plane-wave PAW DFT in our DFT code. rev-vdW-DF2 made the structures and vibrations, from starts that learned potentials proposed, and r²SCAN+rVV10, optB88-vdW and RPBE are single points on those structures. optB88-vdW is close kin to rev-vdW-DF2, so their agreement shows little. RPBE has no dispersion, so it binds large fragments too weakly, to the slab and to each other. A star marks what is adsorbed. Energies are electronic, with no zero-point energy unless they say so. PET-MAD ran with D3 dispersion. The slab is Mo100, with its lowest 50 atoms held, in a cell of 1.75 nm² by 22.5 Å, with a dipole correction. Its k-mesh is 2×2 shifted for structures and 3×3 for energies, which are extrapolated from a Gaussian smearing of 0.2 eV. Each energy had a search for lower electronic states. rev-vdW-DF2's also tested for a magnet, and the other methods have spin only where it found one. In a bond or a structure the slab's atoms are marked (s) and the layer's (l), and z is from the slab's highest atom under the layer alone. Atoms count as bonded within 1.22 times the sum of their covalent radii plus 0.1 Å, and hollows of different stacking aren't told apart. Wavenumbers are with the slab held still, so by the reduced mass the stretch of a bond to one of its atoms is too low, by up to about half where that atom is much the lighter. The layer is held still too, so the stretch of a heavy atom's bond to one of its light atoms can be several times too low. The layer's copies are spectators, and whatever the equation names is added to them. Every structure has that same count, which stay whole on the slab but are arranged anew, and its energy is taken against the layer alone, as its own search arranged it, which needn't be the lowest way. What is added can squeeze the spectators into the rest of a small cell, which can cost more than on a wide face at this coverage. Only a metal atom that is added, bare or in a complex, may bond to spectators, and not if one of its ligands is their like. Any other bond to one counts as another species, and so as another step. Whether such a layer would form, or last at a process's temperature, isn't tested here.", "the_layer_alone_in_rev-vdW-DF2": {"copies_by_their_bonds": {"C to 1 Mo; C to 2 Mo (×4)": 4}}, "known_errors": ["Against 9 binding energies of H, O and small molecules on Ru, Rh and Ir, derived from measurements, the mean absolute error was 0.33 eV (29% of the mean size) in rev-vdW-DF2, 0.49 (43%) in r²SCAN+rVV10, 0.33 (29%) in optB88-vdW and 0.29 (25%) in RPBE. In rev-vdW-DF2, all of them were too strong. RPBE's error is mostly that of NH₃ and two alkanes, which it binds too weakly or not at all. In rev-vdW-DF2, 7 differences between them of over 0.2 eV (0.61 on average) were 25% off, and 100% had the right sign. So rev-vdW-DF2 missed our pass mark (0.2 eV and 25%, with differences under 50% off and 85% right in sign). Trends between faces are barely tested. No measured case had a halogen, a precursor or a large ligand, or was on Mo or a compound.", "That check is of clean faces. Among spectators only two values were checked, water's binding among O on Ru and CO's barrier to burning among O on Rh (with 0.44 of a layer, against the measured 0.5), and the mean absolute error was 0.18 eV (20% of the mean size) in rev-vdW-DF2, 0.33 (37%) in r²SCAN+rVV10, 0.18 (21%) in optB88-vdW and 0.27 (30%) in RPBE. These are too few for a pass.", "A lower arrangement may exist. A fragment that is no step's reactant has seldom had such a start.", "Of 161 random states and tops on covered faces, a search twice as long from another seed found one lower by over 0.1 eV for 29 (18%), by 1.12 eV at most, and only a higher one for 25. It found one for 1 of the 2 that had none.", "In 14 random cases with no spin in the narrower cells, VASP's r²SCAN+rVV10 gave the saddles' heights over their two ends within 0.008 eV of this program's on average (1.0% of their mean size), and 0.04 eV at worst."], "search": "The learned potential PET-MAD relaxed 73 starts, and then 32 changes to the lowest. Some were set aside, as a spectator broke up (9 starts); it bonded to a spectator (2 starts). Another learned potential relaxed the lowest again. DFT relaxed 4 of the proposed structures.", "reaction": "NH3(g) → N* + 1.5 H2(g)", "its_energy_eV": {"covered": {"rev-vdW-DF2": -1.09, "r²SCAN+rVV10": -1.12, "optB88-vdW": -1.18, "RPBE": -0.56, "range": "0.62 eV, 63% of their mean size (0.09 eV without RPBE)", "signs": "agree"}, "clean": {"rev-vdW-DF2": -0.95, "r²SCAN+rVV10": -0.95, "optB88-vdW": -1.01, "RPBE": -0.59}}, "rise_from_the_clean_face_eV": {"rev-vdW-DF2": -0.14, "r²SCAN+rVV10": -0.16, "optB88-vdW": -0.17, "RPBE": 0.02, "range": "0.19 eV, 155% of their mean size (0.03 eV without RPBE)", "signs": "too near zero to tell"}, "in_rev-vdW-DF2": {"bonded": "N to 3 Mo", "bonded_on_the_clean_face": "N to 3 Mo", "bonds_to_the_slab_Å": {"N1–Mo(s)": [1.96, 1.97, 2.11]}, "bader_charge_e": -1.23, "work_function_eV": {"the_layer_alone": 3.47, "with_it": 3.62}, "wavenumbers_cm-1": "280 458 566", "to_the_nearest_spectators_Å": ["N1–C(l) 3.04", "N1–H(l) 3.76", "N1–C(l) 4.33"], "structure_Å": "N1 0.00 0.00 1.06; Mo(s) -0.49 -1.52 -0.07; Mo(s) -1.49 1.07 0.01; Mo(s) 1.28 0.98 -0.06; C(l) -2.67 1.00 2.10; H(l) 2.90 1.92 2.51; C(l) 0.38 -4.16 2.22"}, "notes": ["Some of the clean face's values are from a cell of another width."], "run_times": ["a search for a fragment's layers with the learned potential PET-MAD (190 atoms): 2,971 s on 16 vCPUs (AMD EPYC).", "anneals by molecular dynamics, and relaxations with a learned potential, and not DFT (140 atoms): 164 s on one shared H100.", "relaxations with a learned potential, and not DFT, 2 runs (140 to 141 atoms): 1 to 2 s each on one shared H100.", "rev-vdW-DF2 relaxation of a slab in our DFT code, 8 runs (140 to 141 atoms): 162 to 768 s each on 16 vCPUs (AMD EPYC, Intel Xeon).", "rev-vdW-DF2 single point on a slab in our DFT code, with a search for lower electronic states, 4 runs (140 to 141 atoms): 57 to 690 s each on 16 vCPUs (AMD EPYC).", "a search for a fragment's poses with the learned potential PET-MAD (101 atoms): 94 s on 16 vCPUs (Intel Xeon).", "a search for a fragment's poses among spectators with the learned potential PET-MAD (141 atoms): 269 s on 16 vCPUs (AMD EPYC).", "r²SCAN+rVV10 single point on a slab in our DFT code, with a search for lower electronic states, 2 runs (140 to 141 atoms): 674 to 800 s each on 16 vCPUs (Intel Xeon).", "optB88-vdW single point on a slab in our DFT code, with a search for lower electronic states, 2 runs (140 to 141 atoms): 139 to 179 s each on 16 vCPUs (AMD EPYC, Intel Xeon).", "RPBE single point on a slab in our DFT code, with a search for lower electronic states, 2 runs (140 to 141 atoms): 93 to 107 s each on 16 vCPUs (AMD EPYC).", "rev-vdW-DF2 force constants of an adsorbate by finite differences in our DFT code (141 atoms): 306 s on 16 vCPUs (AMD EPYC)."]}